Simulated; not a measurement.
{"title": "GeH₃C₄H₉(g) → GeH₂C₄H₉* + H*, at two bonded surface atoms (bare Ge and bare Ge) on otherwise H-covered Ge(110)", "sort": "dissociative adsorption", "process": "epitaxy on Ge from the vapour, or its doping, pretreatment or contamination", "equation": "GeH₃C₄H₉(g) → GeH₂C₄H₉* + H*", "surface": "H-covered Ge(110): unreconstructed. Each dangling bond bears H, except at the reacting site. The site is two bonded surface atoms (Ge and Ge), which are bare. What it costs to uncover a site isn't counted. In the equation, * marks a group on the surface.", "molecules": ["isobutylgermane"], "series": [{"series": "dissociative adsorption, as the reaction changes (crystal: Ge; face: (110); cover of the other sites: H; at two bonded surface atoms (bare Ge and bare Ge))", "what_changes": "the reaction", "here": "GeH₃C₄H₉(g) → GeH₂C₄H₉* + H*"}, {"series": "dissociative adsorption, as the crystal changes (reaction: GeH₃C₄H₉(g) → GeH₂C₄H₉* + H*; face: (110); cover of the other sites: H; site: two bonded surface atoms)", "what_changes": "the crystal", "here": "Ge, at two bonded surface atoms (bare Ge and bare Ge)"}, {"series": "dissociative adsorption, as the face changes (reaction: GeH₃C₄H₉(g) → GeH₂C₄H₉* + H*; crystal: Ge; cover of the other sites: H)", "what_changes": "the face", "here": "(110), at two bonded surface atoms (bare Ge and bare Ge)"}], "method": {"slab": "The slab has 5 atomic layers, and was built at the bulk's r²SCAN+rVV10 lattice constants. Its lowest layer is held, as is the underside's ending of H. The top's reconstruction and cover were chosen, and weren't tested against others. For this record DFT relaxed all but the 24 held atoms of the slab's 82 (Ge₆₀H₂₂), in a periodic cell of 12.00 by 11.31 Å at 90° (1.36 nm²) that is 30 Å high.", "dft": "Plane-wave PAW DFT in our DFT code, with a cutoff of 510 eV (around which the plane waves fade out), a 2×2 mesh of k-points shifted from Γ by 0.5 and 0.5 of a step, Gaussian smearing of 0.02 eV and a dipole correction. Each gas is one molecule in a box, at the same cutoff. Structures were converged on r²SCAN+rVV10's own forces, to 0.03 eV/Å unless a doubt says otherwise, by our optimiser, in which a learned potential only chooses the next point. Each energy is then a single point with a search for lower electronic states, magnetic ones included. The values in HSE06-D3(BJ), rev-vdW-DF2 and RPBE are such single points on r²SCAN+rVV10's structures, and not those methods' own minima or saddles. RPBE has no dispersion term, so can put a state that dispersion binds, as it does a large adsorbed molecule, far too high.", "search": "Paths were searched with the potential PET-MAD (PET-MAD-S 1.6, learned from r²SCAN without spin), with D3(BJ) added. From 2 choices of reacting atoms it relaxed 112 poses with the bonds half made, tried to climb from 22 of them to saddles, and drove the bonds from 10 other starts, and found 8 paths, repeats included. 5 of the lowest paths were then tried in DFT. The record gives one that runs downhill from the gas if there is one, and otherwise the lowest, preferring those without side reactions. Each saddle has a negative curvature in DFT, and was followed down on both sides. A lower path, or another reaction altogether, may exist. Any barrier between the gas and the path's start wasn't searched for in DFT.", "clusters": "A value “on a cluster” is the slab's in HSE06-D3(BJ), plus the named method's less HSE06-D3(BJ)'s on C4H24Ge7, which is cut from each structure around the reacting atoms, with H on its 10 cut bonds. A gas is its own cluster. Those runs are our DFT code's, all-electron and scalar-relativistic, with the functionals in x2c-TZVPPall with added diffuse functions, and with no counterpoise correction. Whatever the cluster leaves out, such as most of a molecule's binding by dispersion, stays the hybrid's. As a test of the cut, the change from r²SCAN+rVV10 to HSE06-D3(BJ) in the barrier differs by 0.00 eV between cluster and slab, or 0% of that value.", "zero_point_terms": "They are harmonic, from the vibrations of 15 atoms at and around the reacting bonds, with all the others held. Each is for r²SCAN+rVV10's own states, and needn't suit a method whose value is between others. None is given for a value whose free molecule isn't wholly among those atoms.", "warnings": "The optimiser's points go through the program's interface for dynamics, which can warn of a trajectory's energy whenever the search jumps to an unrelated structure. A real change of electronic state at a given structure shows against its single point, and is then listed as a doubt."}, "known_errors": ["This sort of step missed our check against measurements. Against 3 measured activation energies of hydrides' and HCl's sticking on Si(001) and Ge(001), with zero-point terms added and the lowest of our mechanisms for each, r²SCAN+rVV10 was off by 0.33 eV on average (98% of their mean size), and too low in each. On the same structures the error was 0.26 eV (77%) in HSE06-D3(BJ), 0.21 eV (62%) in rev-vdW-DF2, 0.19 eV (57%) in RPBE. An apparent activation energy of sticking is only a rough measure of the saddle's energy from the gas.", "In 94 random steps of this kind, a second search with two to four times the tries found a path more than 0.1 eV lower, or one with no barrier, in 6, where barriers averaged 1.0 eV. Six slower ones hadn't ended, and neither search can find a mechanism that wasn't among its routes.", "On our structures, mostly of non-metals, VASP's single points repeated 133 of r²SCAN+rVV10's barriers to 0.008 eV on average (1% of their mean size), and 159 reaction energies to 0.012 eV (1%). A finer k-mesh moved such values by under 0.01 eV on average (under 1%), and by 0.17 eV at most.", "Energies are electronic ones, extrapolated to no smearing, with no zero-point, thermal or entropy terms and no spin–orbit coupling. They hold for this slab and coverage, and the slab's size wasn't varied for this case."], "reacting_bonds": {"site_and_mechanism": "GeH₂C₄H₉ goes to a surface Ge atom and H to the other", "bonds_to_form": ["Ge83–Ge8", "H97–Ge4"], "bonds_to_break": ["Ge83–H97"]}, "outcome": "One saddle was found on the path.", "values": [{"quantity": "barrier", "definition": "The energy of the saddle less that of the path's start.", "eV": {"r²SCAN+rVV10": 0.69, "HSE06-D3(BJ)": 0.72, "rev-vdW-DF2": 0.78, "RPBE": 0.87, "ωB97M-V on a cluster": 0.83}, "agreement": "The slab's 3 methods with dispersion span 0.09 eV, or 13% of r²SCAN+rVV10's value.", "zero_point_term_to_add_eV": {"r²SCAN+rVV10": -0.05}}, {"quantity": "saddle's energy from the gas", "definition": "The energy of the saddle less that of the reactants apart. It's negative where the saddle lies below the gas's level.", "eV": {"r²SCAN+rVV10": 0.1, "HSE06-D3(BJ)": -0.04, "rev-vdW-DF2": 0.27, "RPBE": 1.12, "ωB97M-V on a cluster": 0.14}, "agreement": "The slab's 3 methods with dispersion disagree on the sign, and span 0.31 eV. RPBE, without dispersion, has the same sign as r²SCAN+rVV10."}, {"quantity": "reverse barrier", "definition": "The energy of the saddle less that of the path's end.", "eV": {"r²SCAN+rVV10": 2.01, "HSE06-D3(BJ)": 2.05, "rev-vdW-DF2": 1.76, "RPBE": 1.83, "ωB97M-V on a cluster": 2.19}, "agreement": "The slab's 3 methods with dispersion span 0.29 eV, or 14% of r²SCAN+rVV10's value.", "zero_point_term_to_add_eV": {"r²SCAN+rVV10": -0.07}}, {"quantity": "largest rise", "definition": "Each method's own largest rise from one state to a later one, between the reactants and the products, among the states that it calculated. In r²SCAN+rVV10 it's from the path's start to the saddle.", "eV": {"r²SCAN+rVV10": 0.69, "HSE06-D3(BJ)": 0.72, "rev-vdW-DF2": 0.78, "RPBE": 1.12, "ωB97M-V on a cluster": 0.83}, "agreement": "The slab's 3 methods with dispersion span 0.09 eV, or 13% of r²SCAN+rVV10's value.", "zero_point_term_to_add_eV": {"r²SCAN+rVV10": -0.05}}, {"quantity": "adsorption energy", "definition": "The energy of the path's start less that of the reactants apart. It's negative where the gas binds, before it reacts. Only places near the reacting sites were searched.", "eV": {"r²SCAN+rVV10": -0.6, "HSE06-D3(BJ)": -0.76, "rev-vdW-DF2": -0.52, "RPBE": 0.25, "ωB97M-V on a cluster": -0.69}, "agreement": "The slab's 3 methods with dispersion agree on the sign, and span 0.24 eV, or 40% of r²SCAN+rVV10's value. RPBE, without dispersion, has the opposite sign to r²SCAN+rVV10."}, {"quantity": "reaction energy", "definition": "The energy of the path's end less that of the reactants apart. It's negative where the step releases energy. The product is the minimum in which this path ends, and may not be the lowest.", "eV": {"r²SCAN+rVV10": -1.91, "HSE06-D3(BJ)": -2.09, "rev-vdW-DF2": -1.5, "RPBE": -0.71, "ωB97M-V on a cluster": -2.05}, "agreement": "The slab's 3 methods with dispersion agree on the sign, and span 0.59 eV, or 31% of r²SCAN+rVV10's value. RPBE, without dispersion, has the same sign as r²SCAN+rVV10."}, {"quantity": "reaction energy to the lowest product found", "definition": "The same equation's energy, to the lowest product of a separate search over sites and conformers, which a learned potential proposed and DFT relaxed. No path to that product was calculated. This case's series take this value. Its route or site, before it relaxed: GeH₂C₄H₉ goes to a surface Ge atom and H to the other. In it Ge4 is bonded to Ge83, Ge7, Ge8 and Ge16; Ge8 is bonded to H97, Ge20, Ge5 and Ge4; Ge83 is bonded to H98, H99, C84 and Ge4; H97 is bonded to Ge8.", "eV": {"r²SCAN+rVV10": -1.97, "HSE06-D3(BJ)": -2.15, "rev-vdW-DF2": -1.56, "RPBE": -0.78}, "agreement": "The slab's 3 methods with dispersion agree on the sign, and span 0.59 eV, or 30% of r²SCAN+rVV10's value. RPBE, without dispersion, has the same sign as r²SCAN+rVV10."}], "rate_constants": {"about": "log₁₀ of rates in s⁻¹ over one saddle at one site, by harmonic transition-state theory. Each takes its method's energies, and r²SCAN+rVV10's quantum vibrations of the atoms that the zero-point terms cover, with those under 50 cm⁻¹ raised to that. The spread is that of the methods with dispersion. It isn't the whole error, since tunnelling, other paths, anharmonic motion and the other atoms' entropy are left out. None is given where a barrier is too low for the theory, or from a molecule that the method binds by under 3kT. They haven't been checked against measurements, and aren't rates of growth or etching.", "tables": [{"of": "From the path's start over the saddle. The molecule can desorb instead, so this doesn't rank gases by how readily they react.", "rates": [{"celsius": 300, "log10_per_second": {"r²SCAN+rVV10": 6.8, "HSE06-D3(BJ)": 6.5, "rev-vdW-DF2": 6.0, "RPBE": null, "ωB97M-V on a cluster": 5.6}, "spread_in_decades": 1.2}, {"celsius": 400, "log10_per_second": {"r²SCAN+rVV10": 7.7, "HSE06-D3(BJ)": 7.5, "rev-vdW-DF2": 7.0, "RPBE": null, "ωB97M-V on a cluster": 6.6}, "spread_in_decades": 1.1}, {"celsius": 500, "log10_per_second": {"r²SCAN+rVV10": 8.3, "HSE06-D3(BJ)": 8.1, "rev-vdW-DF2": 7.7, "RPBE": null, "ωB97M-V on a cluster": 7.4}, "spread_in_decades": 0.9}]}, {"of": "Backwards from the path's end over the saddle.", "rates": [{"celsius": 300, "log10_per_second": {"r²SCAN+rVV10": -3.8, "HSE06-D3(BJ)": -4.2, "rev-vdW-DF2": -1.7, "RPBE": -2.2, "ωB97M-V on a cluster": -5.4}, "spread_in_decades": 3.7}, {"celsius": 400, "log10_per_second": {"r²SCAN+rVV10": -1.3, "HSE06-D3(BJ)": -1.6, "rev-vdW-DF2": 0.6, "RPBE": 0.1, "ωB97M-V on a cluster": -2.6}, "spread_in_decades": 3.2}, {"celsius": 500, "log10_per_second": {"r²SCAN+rVV10": 0.7, "HSE06-D3(BJ)": 0.4, "rev-vdW-DF2": 2.3, "RPBE": 1.8, "ωB97M-V on a cluster": -0.5}, "spread_in_decades": 2.8}]}]}, "notes": ["HSE06-D3(BJ)'s values, and those on a cluster that build on them, are less sure, since the program warned of the path's start (dispersion reference change)."], "states": {"about": "All of these are r²SCAN+rVV10's, unless a key names another method. An atom's number is its place in the cell, and a bonded neighbour is any atom within about 1.3 times the sum of the covalent radii, which at a saddle can be a mere contact. Energies count from the surface before the step, with any arriving gas far away. An imaginary wavenumber is from DFT's curvature along a direction that the optimiser's model gave, so its size is a lower limit. Stiff vibrations are the harmonic ones above 1300 cm⁻¹, of the atoms around the reacting bonds alone. Bader's charges are left out where their basins were doubtful, and on a slab with covalent bonds between like atoms, where their signs can mislead. Löwdin's are on another scale, and are too positive by the electrons that their orbitals miss, as their mean shows. A slab's gap and edges are those of the whole thin slab at its k-points, surface states and underside included, so they aren't the material's own. Those points omit Γ, so they can overstate even the slab's gap, and serve only to compare states. Where a molecule has no bound empty level, its LUMO is a state of its box. The dipole is the whole cell's, and is positive where its positive end is on top.", "in_order": [{"state": "the surface before the step", "is": "a minimum", "stiff_vibrations_per_cm": [2016, 2044], "bonded_neighbours_Å": {"Ge4": "Ge8 2.43, Ge7 2.43, Ge16 2.43", "Ge8": "Ge4 2.43, Ge5 2.50, Ge20 2.57"}, "loewdin_charges_e": {"Ge4": 0.18, "Ge8": -0.08, "mean of all atoms": 0.03}, "gap_eV": {"r²SCAN+rVV10": 0.98, "HSE06-D3(BJ)": 1.33}, "band_edges_from_the_vacuum_eV": {"r²SCAN+rVV10": {"highest_filled": -5.0, "lowest_empty": -4.02}, "HSE06-D3(BJ)": {"highest_filled": -5.14, "lowest_empty": -3.81}}, "dipole_e_Å": -0.06}, {"state": "the arriving gas", "is": "a molecule of GeC₄H₁₂", "lengths_Å": {"Ge83–H97": 1.53}, "stiff_vibrations_per_cm": [1446, 2127, 2136, 2138, 3015, 3064], "bonded_neighbours_Å": {"Ge83": "H99 1.53, H97 1.53, H98 1.53, C84 1.96", "H97": "Ge83 1.53"}, "loewdin_charges_e": {"Ge83": 0.52, "H97": -0.05, "mean of all atoms": 0.03}, "homo_lumo_gap_eV": {"r²SCAN+rVV10": 7.05, "HSE06-D3(BJ)": 7.29}}, {"state": "the path's start", "is": "a minimum", "energy_eV": -0.6, "lengths_Å": {"Ge83–Ge8": 4.0, "H97–Ge4": 1.95, "Ge83–H97": 1.6}, "stiff_vibrations_per_cm": [1438, 1755, 2001, 2031, 2135, 2167, 3006, 3056], "bonded_neighbours_Å": {"Ge4": "H97 1.95, Ge16 2.45, Ge7 2.45, Ge8 2.46", "Ge8": "Ge4 2.46, Ge5 2.50, Ge20 2.53", "Ge83": "H98 1.52, H99 1.53, H97 1.60, C84 1.95", "H97": "Ge83 1.60, Ge4 1.95"}, "loewdin_charges_e": {"Ge4": 0.19, "Ge8": -0.14, "Ge83": 0.59, "H97": -0.07, "mean of all atoms": 0.03}, "gap_eV": {"r²SCAN+rVV10": 1.33, "HSE06-D3(BJ)": 1.71}, "dipole_e_Å": 0.37}, {"state": "the saddle", "is": "a saddle", "energy_eV": 0.1, "lengths_Å": {"Ge83–Ge8": 3.02, "H97–Ge4": 1.67, "Ge83–H97": 1.88}, "angles_deg": {"H97–Ge83–Ge8": 72, "Ge83–H97–Ge4": 115}, "imaginary_wavenumber_per_cm": 228, "stiff_vibrations_per_cm": [1427, 1553, 2003, 2015, 2100, 2149, 2980, 3058], "bonded_neighbours_Å": {"Ge4": "H97 1.67, Ge7 2.45, Ge8 2.45, Ge16 2.46, Ge83 2.98", "Ge8": "Ge4 2.45, Ge20 2.47, Ge5 2.47, Ge83 3.02", "Ge83": "H99 1.52, H98 1.53, H97 1.88, C84 1.96, Ge4 2.98, Ge8 3.02", "H97": "Ge4 1.67, Ge83 1.88"}, "loewdin_charges_e": {"Ge4": 0.12, "Ge8": -0.16, "Ge83": 0.63, "H97": -0.06, "mean of all atoms": 0.03}, "gap_eV": {"r²SCAN+rVV10": 1.13, "HSE06-D3(BJ)": 1.51}, "dipole_e_Å": 0.42}, {"state": "the path's end", "is": "a minimum", "energy_eV": -1.91, "lengths_Å": {"Ge83–Ge8": 2.45, "H97–Ge4": 1.54, "Ge83–H97": 4.25}, "stiff_vibrations_per_cm": [1438, 2029, 2031, 2039, 2081, 2130, 3003, 3058], "bonded_neighbours_Å": {"Ge4": "H97 1.54, Ge16 2.42, Ge7 2.44, Ge8 2.44", "Ge8": "Ge4 2.44, Ge5 2.44, Ge83 2.45, Ge20 2.46", "Ge83": "H98 1.53, H99 1.54, C84 1.97, Ge8 2.45", "H97": "Ge4 1.54"}, "loewdin_charges_e": {"Ge4": 0.08, "Ge8": -0.01, "Ge83": 0.41, "H97": -0.04, "mean of all atoms": 0.03}, "gap_eV": {"r²SCAN+rVV10": 2.11, "HSE06-D3(BJ)": 2.46}, "dipole_e_Å": 0.15}]}, "structures": {"about": "Positions in Å of the reacting groups and the atoms that hold them, with the vacuum along +z. The slab is periodic in its plane, so two bonded atoms may be printed a cell apart. The minima and saddles are r²SCAN+rVV10's.", "the path's start": "Ge4 2.18 4.53 14.93; Ge5 5.91 4.32 15.20; Ge7 0.01 5.64 15.15; Ge8 4.06 5.95 15.64; Ge16 2.02 2.81 13.20; Ge20 3.98 6.99 13.34; Ge83 2.40 3.08 17.88; C84 1.45 4.46 18.86; C85 -0.08 4.38 18.80; C86 -0.62 3.11 19.46; H87 -1.71 3.09 19.40; H88 -0.25 2.21 18.98; H89 -0.34 3.08 20.51; C90 -0.71 5.62 19.42; H91 -0.46 5.69 20.48; H92 -0.35 6.53 18.93; H93 -1.79 5.60 19.33; H94 -0.37 4.35 17.74; H95 1.79 4.42 19.90; H96 1.80 5.42 18.46; H97 1.94 3.22 16.35; H98 3.91 3.29 17.86; H99 2.04 1.64 18.23", "the saddle": "Ge4 2.13 4.46 14.99; Ge5 5.91 4.31 15.19; Ge7 -0.01 5.66 15.15; Ge8 4.05 5.91 15.46; Ge16 1.99 2.76 13.22; Ge20 4.03 7.07 13.29; Ge83 2.55 4.94 17.90; C84 0.95 4.18 18.75; C85 0.57 2.75 18.42; C86 1.69 1.76 18.75; H87 1.39 0.74 18.51; H88 2.60 1.97 18.19; H89 1.93 1.80 19.82; C90 -0.73 2.36 19.11; H91 -0.60 2.35 20.20; H92 -1.53 3.06 18.88; H93 -1.05 1.36 18.81; H94 0.39 2.71 17.33; H95 1.17 4.29 19.83; H96 0.14 4.87 18.53; H97 2.19 3.75 16.49; H98 2.47 6.44 18.13; H99 3.88 4.32 18.32", "the path's end": "Ge4 2.00 4.22 15.16; Ge5 5.97 4.26 15.20; Ge7 0.00 5.62 15.19; Ge8 3.97 5.65 15.29; Ge16 2.01 2.81 13.18; Ge20 3.99 7.06 13.28; Ge83 4.02 6.84 17.43; C84 2.48 6.62 18.62; C85 1.91 5.21 18.80; C86 2.97 4.20 19.19; H87 2.54 3.21 19.35; H88 3.74 4.10 18.41; H89 3.48 4.50 20.11; C90 0.77 5.24 19.82; H91 1.15 5.53 20.81; H92 0.00 5.95 19.54; H93 0.31 4.25 19.92; H94 1.47 4.90 17.84; H95 2.82 7.01 19.58; H96 1.70 7.30 18.26; H97 1.98 3.26 16.36; H98 4.18 8.34 17.19; H99 5.31 6.36 18.12"}, "run_times": ["relaxations with the learned potential PET-MAD and D3(BJ) (82 atoms): 18 s on 8 vCPUs (Intel Xeon).", "search for the step's paths with the learned potential PET-MAD and D3(BJ) (99 atoms): 2,031 s on 16 vCPUs (AMD EPYC).", "r²SCAN+rVV10 relaxation in our DFT code, with the learned potential PET-MAD choosing the steps, 7 runs (82 to 99 atoms): 82 to 208 s each on 16 vCPUs (AMD EPYC, Intel Xeon).", "r²SCAN+rVV10 single point in our DFT code, with a search for lower electronic states, 10 runs (82 to 99 atoms): 139 to 679 s each on 16 vCPUs (AMD EPYC, AMD EPYC 9755, Intel Xeon, Intel Xeon 6975P-C, Intel Xeon Platinum 8259CL).", "r²SCAN+rVV10 relaxation of a molecule in our DFT code, with the learned potential PET-MAD choosing the steps (17 atoms): 28 s on 8 vCPUs (AMD EPYC).", "r²SCAN+rVV10 single point of a molecule in our DFT code, with a search for lower electronic states (17 atoms): 31 s on 8 vCPUs (AMD EPYC).", "r²SCAN+rVV10 search for saddles and their ends in our DFT code, with the learned potential PET-MAD choosing the steps (99 atoms): 2,239 s on 16 vCPUs (AMD EPYC).", "search for the lowest product with the learned potential PET-MAD and D3(BJ) (99 atoms): 316 s on 16 vCPUs (Intel Xeon).", "rev-vdW-DF2 single point in our DFT code, with a search for lower electronic states, 2 runs (82 to 99 atoms): 100 to 162 s each on 16 vCPUs (AMD EPYC, Intel Xeon).", "RPBE single point in our DFT code, with a search for lower electronic states, 2 runs (82 to 99 atoms): 104 to 255 s each on 16 vCPUs (AMD EPYC, Intel Xeon).", "HSE06-D3(BJ) single point in our DFT code, with a search for lower electronic states (99 atoms): 28 s on one H100.", "ωB97M-V single point in our DFT code, with a search for lower electronic states (99 atoms): 79 s on one H100.", "rev-vdW-DF2 single point of a molecule in our DFT code, with a search for lower electronic states (17 atoms): 20 s on 8 vCPUs (AMD EPYC).", "RPBE single point of a molecule in our DFT code, with a search for lower electronic states (17 atoms): 12 s on 8 vCPUs (AMD EPYC).", "HSE06-D3(BJ) single point of a molecule in our DFT code, with a search for lower electronic states (17 atoms): 27 s on 8 vCPUs (AMD EPYC).", "HSE06-D3(BJ) single point in our DFT code, with a search for lower electronic states (82 atoms): 1,764 s on 16 vCPUs (AMD EPYC 9755).", "rev-vdW-DF2 single points on 3 structures in our DFT code, with a search for lower electronic states (99 atoms): 356 s on 16 vCPUs (AMD EPYC).", "RPBE single points on 3 structures in our DFT code, with a search for lower electronic states (99 atoms): 650 s on 16 vCPUs (Intel Xeon).", "HSE06-D3(BJ) single points on 3 structures in our DFT code, with a search for lower electronic states (99 atoms): 5,547 s on 16 vCPUs (AMD EPYC 9755).", "r²SCAN+rVV10 force constants by finite differences in our DFT code, 4 runs (82 to 99 atoms): 824 to 2,013 s each on 16 vCPUs (AMD EPYC).", "r²SCAN+rVV10 force constants by finite differences in our DFT code (17 atoms): 189 s on 8 vCPUs (AMD EPYC).", "single points of a molecule or a capped cluster in HSE06-D3(BJ), ωB97M-V, r²SCAN+rVV10, in a triple-zeta basis, in our DFT code, 5 runs (17 to 35 atoms): 7 to 75 s each on 8 vCPUs (AMD EPYC, Intel Xeon)."]}